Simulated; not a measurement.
{"formula": "LiSO3Cl", "space_group": "C2/m", "property": "one free layer's structure and bands, and the energy to peel it off the crystal", "method": {"name": "r²SCAN+rVV10, with HSE06 for the gap that is marked so", "program": "dft", "known_error": "In our tests its exfoliation energies lay within the wide scatter of measurements for three crystals and 35% under the one measurement for a fourth, the gaps of 11 monolayers were on average a fifth narrower than tunnelling spectra give on a substrate (which itself narrows them), and the ionisation energies of three dichalcogenides were within 0.15 eV of the usual values on a substrate, so that with the narrow gaps their affinities came out 0.4 to 0.6 eV too large, while wide-gap BN's ionisation energy was 1.5 eV too small. Those tests were all without HSE06."}, "notes": ["Energies are for each Å² that the layer has in the crystal.", "The layer's values leave out spin–orbit coupling.", "The shortest contact between the crystal's layers is Cl–O.", "The layer was relaxed with about 14 Å of vacuum between its images, keeping its symmetry, and wasn't tested for distortions or unstable vibrations. Its cell is converged to about 0.3% by its stress, with any steps made between relaxations in fixed cells.", "The space group and the ground state are the bulk crystal's, as are the sizes of the errors in the later notes, though their warnings about the method hold for the layer too.", "The remaining notes are on the crystal's structure and ground state.", "The gap in r²SCAN+rVV10 is typically 20 to 30% too narrow, by our tests."], "caution": "Some of these results are doubtful; see the notes after them.", "structure": {"free_layer": {"layer_group_in_its_standard_setting": "c2/m11", "cell": {"a": 5.537, "b": 5.537, "gamma": 96.11}, "columns": ["element", "x", "y", "height_Å"], "atoms": [["Li", 0.1918, 0.1918, 0.0], ["Li", 0.8082, 0.8082, 0.0], ["S", 0.292, 0.708, -1.443], ["S", 0.708, 0.292, 1.443], ["Cl", 0.2401, 0.7599, -3.427], ["Cl", 0.7599, 0.2401, 3.427], ["O", 0.2161, 0.4538, -1.223], ["O", 0.5462, 0.7839, -1.223], ["O", 0.1328, 0.8672, -0.793], ["O", 0.8672, 0.1328, 0.793], ["O", 0.4538, 0.2161, 1.223], ["O", 0.7839, 0.5462, 1.223]], "relaxed_in": "r²SCAN+rVV10"}, "bulk_crystal": {"cell": {"a": 8.715, "b": 7.554, "c": 5.845, "beta": 93.71}, "sites": [["Li", "4g", 0, 0.1918, 0], ["S", "4i", 0.2942, 0, 0.2192], ["Cl", "4i", 0.283, 0, 0.567], ["O", "4i", 0.1325, 0, 0.1334], ["O", "8j", 0.1271, 0.3384, 0.8309]], "relaxed_in": "r²SCAN+rVV10", "starting_structure": "a calculated one, made by putting other elements into a structure from the Materials Project or the Crystallography Open Database and relaxing it with the learned potential PET-OMat"}}, "values": {"exfoliation_energy_meV_per_Å2": 12.0, "exfoliation_energy_meV_per_atom": 33, "layer_band_gap_eV": 5.84, "layer_gap_is_direct": true, "layer_valence_top_at": "Γ", "layer_conduction_bottom_at": "Γ", "layer_band_gap_hse06_eV": 7.06, "layer_ionisation_energy_eV": 8.16, "layer_electron_affinity_eV": 2.32, "layer_magnetic_order": "none", "layer_thickness_between_outermost_nuclei_Å": 6.85, "layer_strain_when_freed_percent": {"least": -5.5, "greatest": -2.0}, "layer_spacing_in_the_crystal_Å": 5.83, "shortest_contact_between_layers_Å": 3.32}, "ground_state": {"method": "r²SCAN+rVV10", "program": "dft", "energy_above_hull_meV_per_atom": 0, "magnetic_order": "none"}, "notes_on_the_results": {"notes": ["Where the edges lie is less sure than the gap, since other valleys may come close.", "In HSE06, by the DFT code, at the same positions and without spin–orbit coupling, the layer's gap is 7.06 eV, direct or nearly so. The crystal's gap in HSE06 is 6.44 eV.", "The remaining notes are on the crystal's structure and ground state.", "The crystal's relaxation moved far from the starting structure."]}, "run_times": {"this_property": ["r²SCAN+rVV10 single point, 8 runs (12 atoms): from 9 s (80 k-points) to 13 s (16 k-points, cell with vacuum) on 4 vCPUs (Intel Xeon), summing to 83 s.", "r²SCAN+rVV10 relaxation in a fixed cell, 10 runs (12 atoms, 16 k-points, cell with vacuum): from 5 s (7 steps) to 17 s (8 steps) on 16 vCPUs, summing to 1.7 min.", "r²SCAN+rVV10 single point with band energies (12 atoms, 16 k-points, bands at 48 k-points, cell with vacuum): 7 s on 16 vCPUs (AMD EPYC).", "r²SCAN+rVV10 single point with band energies (12 atoms, 16 k-points, bands at 10 k-points, cell with vacuum): 14 s on 4 vCPUs (Intel Xeon).", "HSE06 single point with band energies, 2 runs (12 atoms, bands at 1 k-point): 5 s (30 k-points) and 7 s (15 k-points, cell with vacuum) on 16 vCPUs (AMD EPYC).", "Together these used 39 vCPU-minutes."]}}